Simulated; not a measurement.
{"formula": "In3AlN4", "space_group": "Cm", "property": "dielectric response", "method": {"name": "r²SCAN perturbation theory, at 0 K", "program": "dft", "known_error": "In our tests against measurements, in r²SCAN, electronic permittivities of main-group and closed-shell compounds were typically 4% too high (65 crystals), and static ones under 20 were 4% off (85, mostly measured at room temperature)."}, "notes": ["In our tests on crystals that have gaps under 1.5 eV and no Pb or Bi, the electronic permittivity was up to 40% off.", "The indices and the reflectance, at normal incidence, hold well below the gap and above the vibrations, and the polarisability is by Clausius and Mossotti's relation. A single permittivity is a mean over directions, and the single index and the reflectance follow from the mean electronic permittivity. The principal indices are listed lowest first, and the birefringence is their spread.", "Tensors have x along a and y in the plane of a and b, and a Born tensor is that of the atom at its site's listed position, with a row for each direction of the field. An element's sites are numbered in the structure's order.", "The listed frequencies are harmonic, at Γ and transverse, with each degenerate set given once. Stability away from Γ wasn't calculated.", "The static permittivity is for a cell that keeps its shape, so it leaves out any part from a piezoelectric strain."], "caution": "Some of these results are doubtful; see the notes after them.", "values": {"static_permittivity": 11.7, "electronic_permittivity": 6.76, "ionic_permittivity": 4.91, "refractive_index": 2.6, "principal_refractive_indices": [2.574, 2.594, 2.629], "birefringence": 0.054, "reflectance_below_the_gap": 0.197, "electronic_polarisability_Å3_per_formula_unit": 17.8, "static_permittivity_tensor": [[12.0, 0, 0.4], [0, 11.5, 0], [0.4, 0, 11.5]], "electronic_permittivity_tensor": [[6.82, 0, 0.13], [0, 6.73, 0], [0.13, 0, 6.71]], "born_charges_e": [{"site": "In1", "mean": 2.82, "tensor": [[2.82, 0, 0.04], [0, 2.82, 0], [0.02, 0, 2.83]]}, {"site": "In2", "mean": 2.86, "tensor": [[2.96, 0, 0.07], [0, 2.82, 0], [0.1, 0, 2.8]]}, {"site": "In3", "mean": 2.9, "tensor": [[2.98, 0, 0.03], [0, 2.83, 0], [0.08, 0, 2.88]]}, {"site": "Al", "mean": 2.63, "tensor": [[2.74, 0, 0.1], [0, 2.52, 0], [0.06, 0, 2.64]]}, {"site": "N1", "mean": -2.72, "tensor": [[-2.7, 0, -0.1], [0, -2.78, 0], [-0.08, 0, -2.69]]}, {"site": "N2", "mean": -2.86, "tensor": [[-2.98, 0, -0.08], [0, -2.79, 0], [0, 0, -2.8]]}, {"site": "N3", "mean": -2.78, "tensor": [[-2.86, 0, 0.07], [0, -2.69, 0], [0.08, 0, -2.8]]}, {"site": "N4", "mean": -2.84, "tensor": [[-2.96, 0, -0.13], [0, -2.72, 0], [-0.25, 0, -2.86]]}], "infrared_active_frequencies_cm-1": [92, 92, 109, 124, 138, 214, 245, 338, 341, 489, 492, 502, 503, 514, 518, 536, 556, 593, 617, 627, 645], "permittivity_that_each_adds": [0.0, 0.0, 0.01, 0.02, 0.05, 0.1, 0.0, 0.38, 0.26, 0.87, 0.09, 0.0, 1.05, 0.55, 0.83, 0.23, 0.05, 0.15, 0.1, 0.07, 0.09], "other_optical_frequencies_cm-1": [], "highest_polar_longitudinal_frequency_cm-1": 699}, "structure": {"cell": {"a": 12.596, "b": 3.421, "c": 5.952, "beta": 117.86}, "sites": [["In", "2a", 0, 0, 0], ["In", "2a", 0.2424, 0, 0.9055], ["In", "2a", 0.4867, 0, 0.4897], ["Al", "2a", 0.7442, 0, 0.4169], ["N", "2a", 0.1964, 0, 0.2227], ["N", "2a", 0.4326, 0, 0.0973], ["N", "2a", 0.6818, 0, 0.6555], ["N", "2a", 0.9157, 0, 0.5901]], "relaxed_in": "r²SCAN", "starting_structure": "an ordered model of a disordered alloy, made by putting other elements into a structure from the Materials Project or the Crystallography Open Database and relaxing it with the learned potential PET-OMat"}, "ground_state": {"method": "r²SCAN", "program": "dft", "energy_above_hull_meV_per_atom": 69, "magnetic_order": "none"}, "notes_on_the_results": {"notes": ["The k-mesh may be coarse for the vibrations. It wasn't refined further, since a small error in their forces would change the static permittivity by under 4%.", "The least direct gap is only 0.73 eV in r²SCAN, whose gaps are usually too narrow, so the electronic permittivity and the figures that follow from it may be too large. In our tests r²SCAN's ε∞ was 7% above measurement in GaAs, but 29% in Cu₂O, whose band edge has d states.", "Of the 4.91 that the ions add to the mean permittivity, 1.05 comes from the vibration at 503 cm⁻¹ (kinetic energy 81% N and 12% Al), 0.87 from that at 489 cm⁻¹ (74% N and 23% Al) and 0.83 from that at 518 cm⁻¹ (84% N). The lowest vibration that adds 0.1 or more is at 214 cm⁻¹ (63% Al, 24% N and 13% In), and adds 0.10. The polar vibrations' mean frequency, weighted by what each adds and taken over inverse squares, is 456 cm⁻¹. That leaves out those under 214 cm⁻¹, which together add only 0.09.", "The lowest optical vibration's kinetic energy is 91% In, and the highest one's 92% N.", "The remaining notes are on the crystal's structure and ground state.", "At its size, the gap in r²SCAN is typically 20 to 40% too narrow, by our tests, and can be under half the real one."]}, "run_times": {"this_property": ["r²SCAN DFPT Γ-point phonons, permittivity and Born charges with their ground state (8 atoms, 384 k-points, 384-point k-mesh for the density and further k-points of its own for the field's response): 61 s on 16 vCPUs (AMD EPYC)."]}}